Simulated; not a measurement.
{"formula": "Ba5Sr2MgZn2", "space_group": "P4/mbm", "property": "Bader charges", "method": {"name": "r²SCAN, with Bader's analysis of an all-electron density by linearised augmented plane waves (LAPW), on the structure that was relaxed by PAW", "program": "The DFT code, after a first analysis in the DFT code", "known_error": "LAPW is used since a first analysis by PAW showed a very flat density between the atoms. There a small change of the density can create, remove or multiply the electrons outside the atoms, and the DFT code warns that even a small error or strain can change an atom's charge by over 1 e. We give no figure for LAPW's own error, and these values are for one functional, one volume and one k-mesh, and for its default basis. A larger basis can still change or remove a faint maximum."}, "notes": ["Sites are numbered by element in the order of the structure's list, and are given only where an element's atoms differ by 0.05 e or more.", "A Bader charge is not an oxidation state: in a salt it's usually smaller, and in an alloy it also counts how the atoms share the space.", "Our own script averages the atoms' charges, and gives any maximum of the density on a bond between two like atoms of a non-metal or metalloid to those atoms.", "Electrons between the atoms, as in an electride, count as an atom's unless the density has a maximum there."], "caution": "The crystal's structure or ground state is in some doubt; see the notes after the results.", "structure": {"cell": {"a": 14.569, "c": 4.462}, "sites": [["Ba", "2c", 0, 0.5, 0.5], ["Ba", "8j", 0.0552, 0.2053, 0.5], ["Sr", "4g", 0.1885, 0.6885, 0], ["Mg", "2a", 0, 0, 0], ["Zn", "4g", 0.3668, 0.8668, 0]], "relaxed_in": "r²SCAN", "starting_structure": "a calculated one from the Alexandria database"}, "values": {"mean_charges_e": {"Ba": 0.84, "Sr": 0.25, "Mg": -1.47, "Zn": -1.61}, "charges_of_unlike_sites_e": {"Ba1": 0.93, "Ba2": 0.82}, "mean_basin_volumes_Å3": {"Ba": 40.7, "Sr": 51.9, "Mg": 62.6, "Zn": 51.7}}, "ground_state": {"method": "r²SCAN", "program": "dft", "energy_above_hull_meV_per_atom": null, "magnetic_order": "antiferromagnetic"}, "notes_on_the_results": {"notes": ["LAPW finds no maxima of the density that belong to no atom, but a small change of the density could create some.", "A run by PAW on the same build, with a cutoff of 700 eV, has no electrons outside the atoms, and the same charges within 0.04 e.", "The LAPW run was spin-polarised, and its cell of 20 atoms ended with an absolute magnetisation of 8.48 μB, for the first analysis's 7.94. Its warning lost_moment compares with the moments that it began with.", "The remaining notes are on the crystal's structure and ground state.", "Only some starts reach its moments, and DFT often gives such a metal moments that the real one lacks, so this one's may not be real.", "In its magnetic order, a distortion strains the crystal by up to 1.0% and shifts atoms by up to 0.05 Å, which is averaged out in the structure that is given."]}, "run_times": {"this_property": ["r²SCAN single point with Bader charges, 2 runs (20 atoms, 108 k-points, spin-polarised): 11 to 24 min each on 16 vCPUs (AMD EPYC).", "r²SCAN all-electron LAPW single point with Bader charges (20 atoms, 108 k-points, spin-polarised): 50 min on 16 vCPUs (Intel Xeon).", "r²SCAN single point with Bader charges (20 atoms, 108 k-points, spin-polarised, 700 eV cutoff): 6.7 min on 16 vCPUs (Intel Xeon).", "Together these used 24 vCPU-hours."]}}